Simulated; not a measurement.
{"formula": "CsC3N3Se3", "space_group": "C2/c", "property": "orbital make-up of the electronic states", "method": {"name": "r²SCAN+rVV10, with Löwdin's projections of the states", "program": "our DFT code", "known_error": "In our tests on 61 crystals, our DFT code and VASP agreed within 0.05 eV on a centre and 1 point on a share nine times in ten, but another choice of orbitals often changes a share by 10 to 60% of itself, and typically moves a centre by 0.1 eV, or by 0.3 for an early metal's d and 0.7 for a metal's p."}, "notes": ["Our DFT code projects the states on free atoms' orbitals, made orthogonal by Löwdin's method, and our own script averages over energy, so counts and shares are approximate.", "A shell's centre is the mean energy of the middle 80% of its filled states, over all its element's atoms, and its marks are the means around their 10% and 90% points. Its count includes its share of the bonds, so a formally empty shell has one too.", "What a shell has below the lowest energy that is counted, as in the 2s bands of N, O and F, is left out, so its count can be short.", "Energies are from the valence-band top, and states are counted down to −12 eV, or −17 for Cs 5p. A shell may have gaps between its marks, so its centre is a mean and needn't be a level. Weight in a distant band can pull a mark far out, and the centre too.", "The shares of the highest filled and the lowest empty state are means over any states that are degenerate with them. Those within 0.3 eV can differ, since a flatter band nearby can outweigh that state.", "The rest of the states lies in shells that aren't named, such as most elements' outer s, or in no orbital, as between the atoms. Most metals' empty p shells aren't projected on, so their neighbours' counts and shares take in part of that weight.", "The empty d shell of Cs isn't projected on, so the other atoms' shares take in part of that weight.", "These states are calculated without spin–orbit coupling, which would split Cs 5p and Se 4p.", "The remaining notes are on the crystal's structure and ground state.", "The gap in r²SCAN+rVV10 is typically 20 to 30% too narrow, by our tests."], "structure": {"cell": {"a": 7.797, "b": 22.32, "c": 5.199, "beta": 93.12}, "sites": [["Cs", "4e", 0, 0.2219, 0.25], ["C", "4e", 0, 0.639, 0.25], ["C", "8f", 0.2156, 0.1235, 0.8192], ["N", "4e", 0, 0.6911, 0.25], ["N", "8f", 0.2314, 0.1684, 0.7084], ["Se", "4e", 0, 0.5574, 0.25], ["Se", "8f", 0.1846, 0.0574, 0.0126]], "relaxed_in": "r²SCAN+rVV10", "starting_structure": "a calculated one from the Materials Project"}, "values": {"filled_shells": {"Cs 5p": {"electrons_per_atom": 6.0, "centre_eV": -6.78, "lower_mark_eV": -7.1, "upper_mark_eV": -5.4}, "C 2p": {"electrons_per_atom": 2.2, "centre_eV": -4.01, "lower_mark_eV": -6.1, "upper_mark_eV": -3.0}, "N 2p": {"electrons_per_atom": 3.6, "centre_eV": -3.49, "lower_mark_eV": -5.1, "upper_mark_eV": -1.2}, "Se 4p": {"electrons_per_atom": 3.9, "centre_eV": -2.68, "lower_mark_eV": -6.8, "upper_mark_eV": -0.3}}, "shares_within_0.3_eV_of_the_valence_band_top_percent": {"Se 4p": 79, "N 2p": 18, "the rest": 2}, "shares_within_0.3_eV_of_the_conduction_band_bottom_percent": {"Se 4p": 73, "N 2p": 17, "C 2p": 5, "the rest": 6}, "shares_of_the_highest_filled_state_percent": {"Se 4p": 80, "N 2p": 18, "the rest": 2}, "shares_of_the_lowest_empty_state_percent": {"Se 4p": 72, "N 2p": 18, "C 2p": 4, "the rest": 5}}, "ground_state": {"method": "r²SCAN+rVV10", "program": "our DFT code", "energy_above_hull_meV_per_atom": 400, "magnetic_order": "none"}, "notes_on_the_results": {"notes": ["The highest energy at which Cs 5p holds most of the states is −6.57 eV, with no empty range between that and the next filled states."]}, "run_times": {"this_property": ["Our DFT code, r²SCAN+rVV10 single point with density of states (20 atoms, 80 k-points, 704-point k-mesh for the density of states): 53 s on 16 vCPUs (AMD EPYC)."]}}